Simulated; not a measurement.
{"what": "The least recoil energy that knocks Br off a surface, as in sputtering and in the ion step of plasma atomic layer etching", "surface": "amorphous HfO₂ with 6.7 OH per nm², then modified (OH replaced by Br: 1 in the cell, or 0.8 per nm²)", "kick": "It's given to the Br atom, along the outward normal.", "series": "Other records change the material, its ending, the modifier, its coverage, the kicked atoms or the angle.", "method": "Born–Oppenheimer molecular dynamics in plane-wave PAW DFT, with r²SCAN in VASP, a cutoff of 400 eV and no dipole correction. It has Γ alone, Gaussian smearing of 0.08 eV, whose free energy it follows, and the PAW files Br, H, Hf_pv and O.", "search": "The kicked atoms are given one common velocity, and the rest start still, at 0 K. Velocity Verlet moves them on VASP's forces, with no thermostat and a time step that keeps each move under about 0.1 Å. As bonds stretch, the electrons are solved again from spin-polarised starts, and a lower state is taken. A trial near the threshold then goes back to about where that state became the lower. The energy that it still gains is added to the outward motion of the kicked atoms and their ligands. A trial ends once the leading atom has turned back, or has come clear, with whatever it carries, by 2.5 Å more than the covalent radii's sum and at least 4 Å, or by 0.8 Å less once it's over the whole slab and pulled by under 0.2 eV/Å. One that does neither in 1.6 ps or 700 steps, or that nears the slab's next image, counts as not leaving. One that is clear counts as leaving if it has energy to spare. That is its kinetic energy along the normal, less the binding that remains and the numerical drift of the total energy, of which a hot molecule, or one with atoms that weren't kicked, is charged only its rise's share. The binding comes from the slab and the fragment calculated apart, each neutral and as it stands. Kicks are tried until one that takes it off and one that doesn't lie within 6%. That assumes that a stronger kick never does less, which can fail where the atom runs into others or can take them with it. Where that seemed likely, a weaker kick was tried too.", "limits": "This is one site and one direction, and counts only the first flight. What leaves is taken to be neutral, and the electrons stay in their lowest state that was found. Their total spin is free to change, which a real flight may be too quick for, and would then cost more. There are no vibrations, which would spread the threshold, and no spin–orbit coupling, which would lower it for a heavy open-shell atom. It isn't the ion energy at which sputtering begins, since an ion passes on only part of its energy, and that has to be turned outwards.", "check_against_measurements": "Three thresholds in r²SCAN were checked against electron-beam damage. A threshold's largest part is the energy to free an atom, which was checked by 24 elements' cohesive energies, without zero-point or spin–orbit terms. In r²SCAN those are a mean of 0.36 eV (6%) off, and the differences between elements 0.51 eV (25%), of which 94% have the right sign. The three thresholds meet the marks that were set beforehand, and those differences miss theirs, of 20%. Neither check has a surface of this sort, so it's unchecked.", "slab": "Hf₂₈BrH₁₃O₆₂, over 119 Å². The slab was cut from a glass that the learned potential PET-MAD-S 1.6 quenched from the melt, and that r²SCAN+rVV10 relaxed to zero stress. Its lower part is held, and carries three split water molecules. That potential placed the water, and annealed the slab, and r²SCAN+rVV10 then chose among several forms. Of the surface before its modification: This is one patch of 1.2 nm² of one glass, whose sites differ from each other and from other patches'. The modified layer is the lowest, in r²SCAN+rVV10 in our DFT code, of those that learned potentials proposed after 4,687 trial structures. A plasma leaves a layer that is less ordered, and often thicker. Its lattice is r²SCAN+rVV10's, from our DFT code. Its free atoms were relaxed in r²SCAN in VASP, to a largest force of 0.04 eV/Å.", "threshold_in_r²SCAN": {"eV": 5.69, "between_eV": [5.505, 5.808], "found": "where the spare energy vanishes, by interpolation", "the_Br_leaves_just_above_it_as": "Br", "ratio_to_the_frozen_removal_energy": 1.08}, "doubts": ["Some of these results are doubtful; see the notes after them."], "the_kicked_atoms": {"about": "In r²SCAN, before the kick. Bonds are judged by distance, up to 1.25 times the covalent radii's sum, but none is counted between a compound's cations, and only one for an H on a non-metal. Bader's charges scatter by about 0.1 e between like atoms.", "kicked_mass_Da": 79.9, "depth_of_the_Br_under_the_highest_atom_Å": 0.0, "bonds_to_the_rest_Å": {"Br–Hf": [2.69]}, "Bader_charges_e": {"the_kicked_Br": -0.7, "mean_of_the_atoms_that_hold_it": {"Hf": 2.6}}, "the_slab's_gap_on_these_k_points_eV": 4.31}, "frozen_removal_energy": {"about": "The energy to take the kicked atoms far away with every atom frozen, theirs and the slab's, as single points on the r²SCAN structure. The slab and the free atoms are each neutral, and each the lowest that a few starting spins led to. The other methods start from r²SCAN's electronic states, and only rVV10 has long-range dispersion. Nothing relaxes, so it's more than a desorption energy.", "eV": {"r²SCAN": 5.27, "r²SCAN+rVV10": 5.36, "PBEsol": 5.33, "RPBE": 4.76, "HSE06": 5.13}, "the_methods": "agree that it costs energy", "spread_eV": 0.6, "spread_%_of_r²SCAN's": 11.3, "moments_in_r²SCAN_μB": {"free Br": 1, "the slab that is left": 1.0}}, "trials_in_r²SCAN": [{"kick_eV": 5.505, "outcome": "Br comes clear, but would fall back", "after_fs": 103, "steps_calculated": 69, "highest_rise_Å": 3.0, "kinetic_energy_along_the_normal_eV": 2.13, "binding_that_remains_eV": 2.24, "spare_eV": -0.18, "drift_of_the_total_energy_%_of_the_kick": 1.1}, {"kick_eV": 5.808, "outcome": "Br leaves", "after_fs": 99, "steps_calculated": 66, "highest_rise_Å": 3.0, "kinetic_energy_along_the_normal_eV": 2.43, "binding_that_remains_eV": 2.25, "spare_eV": 0.11, "drift_of_the_total_energy_%_of_the_kick": 1.1}, {"kick_eV": 6.127, "outcome": "Br leaves", "after_fs": 94, "steps_calculated": 63, "highest_rise_Å": 2.99, "kinetic_energy_along_the_normal_eV": 2.76, "binding_that_remains_eV": 2.28, "spare_eV": 0.42, "drift_of_the_total_energy_%_of_the_kick": 1.1}, {"kick_eV": 7.672, "outcome": "Br leaves", "after_fs": 79, "steps_calculated": 53, "highest_rise_Å": 2.96, "kinetic_energy_along_the_normal_eV": 4.32, "binding_that_remains_eV": 2.31, "spare_eV": 1.95, "drift_of_the_total_energy_%_of_the_kick": 0.9}], "the_slowest_flight_that_left": {"about": "In r²SCAN, after the kick of 5.808 eV. The rise, the kinetic energy and the pull are along the normal, for the centre of mass of the kicked atoms with any ligands that hung on them, less any that have broken away. Their moment is that within the PAW spheres, which hold only part of it.", "columns": ["fs", "rise_Å", "kinetic_energy_eV", "the_cell's_potential_energy_eV", "pull_back_eV_per_Å", "moment_μB"], "rows": [[14.8, 0.54, 5.29, 0.51, 1.45, 0.0], [28.3, 1.01, 4.58, 1.18, 1.49, 0.0], [44.8, 1.54, 3.86, 1.91, 1.26, 0.0], [61.3, 2.02, 3.29, 2.48, 1.07, 0.0], [79.3, 2.51, 2.81, 2.95, 0.87, 0.0]], "hardest_pull_eV_per_Å": 1.54, "at_a_rise_of_Å": 0.81, "as_Br_comes_clear": {"angle_from_the_normal_deg": 7, "kinetic_energy_of_its_sideways_motion_eV": 0.03, "kinetic_energy_of_the_slab_eV": 0.08, "largest_move_of_an_atom_of_the_slab_Å": 0.5}}, "least_energy_of_a_particle_that_could_give_the_kick": {"about": "By the kinematics of one elastic head-on collision, from the r²SCAN threshold. They hold only for one direct hit from behind the atom, as by an electron that has crossed a thin foil, and aren't thresholds for a plasma's ions.", "an_ion_eV": {"He": 31.3, "Ne": 8.84, "Ar": 6.4, "Kr": 5.69, "Xe": 6.05}, "an_electron_keV": 177.0}, "tests_of_the_method": {"The frozen removal energy in r²SCAN on a shifted 2×2 mesh": {"eV": 5.28, "difference_eV": 0.01, "difference_%": 0.2}}, "structure": {"about": "In Å, with atoms counted from 0.", "cell": [[11.045, 0.0, 0.0], [-0.301, 10.819, 0.0], [0.0, 0.0, 27.1]], "symbols": ["O", "O", "O", "Hf", "Hf", "O", "O", "O", "Hf", "O", "Hf", "Hf", "O", "O", "O", "O", "O", "Hf", "O", "Hf", "Hf", "O", "O", "O", "O", "O", "O", "Hf", "O", "O", "Hf", "O", "Hf", "Hf", "O", "Hf", "O", "O", "O", "Hf", "O", "H", "H", "O", "H", "H", "O", "H", "H", "O", "Hf", "O", "O", "O", "O", "O", "Hf", "Hf", "O", "O", "Hf", "O", "O", "Hf", "O", "O", "O", "O", "Hf", "O", "Hf", "O", "Hf", "O", "O", "O", "O", "Hf", "O", "Hf", "O", "Hf", "Hf", "O", "O", "O", "O", "Hf", "O", "O", "O", "O", "Hf", "O", "O", "O", "H", "H", "H", "H", "H", "Br", "H", "H"], "positions": [[4.261, 1.958, 4.916], [9.528, 8.735, 4.066], [10.165, 4.413, 4.75], [1.026, 4.792, 4.981], [-0.088, 9.996, 4.558], [4.146, 7.474, 2.655], [6.901, 8.256, 4.61], [1.971, 3.436, 3.627], [3.057, 7.979, 4.209], [5.046, 4.194, 6.951], [2.333, 1.742, 4.914], [5.618, 2.347, 6.356], [9.872, 0.572, 5.287], [7.57, 2.533, 5.751], [1.544, 9.102, 3.87], [0.983, 5.385, 6.872], [2.018, 6.307, 4.3], [8.725, 8.243, 5.782], [9.403, 6.454, 6.39], [8.717, 4.309, 6.109], [5.617, 9.168, 6.042], [10.53, 9.066, 6.431], [4.279, 2.08, 8.061], [5.564, 0.263, 6.567], [1.72, 0.124, 5.932], [3.958, 7.954, 6.117], [6.887, 7.56, 6.973], [8.797, 1.012, 6.78], [7.66, 9.826, 6.836], [9.74, 2.813, 7.216], [-0.152, 6.857, 7.828], [7.726, 4.499, 7.956], [0.732, 10.249, 7.7], [0.517, 3.438, 7.92], [1.548, 3.061, 6.13], [6.206, 5.764, 7.69], [1.466, 8.172, 7.661], [6.846, 1.814, 8.203], [5.192, 9.052, 8.168], [3.387, 7.977, 8.179], [6.962, 5.309, 5.578], [6.879, 6.044, 4.958], [6.892, 8.544, 3.691], [1.034, 0.885, 3.479], [0.503, 1.544, 3.021], [2.618, 3.776, 3.006], [4.565, 9.685, 4.312], [4.377, 10.627, 4.22], [3.936, 6.808, 2.0], [4.181, 6.116, 8.325], [4.028, 4.006, 8.751], [9.411, 8.09, 8.776], [9.951, 0.167, 8.257], [10.31, 5.038, 8.595], [5.761, 4.236, 9.618], [2.795, 10.17, 8.546], [5.156, 0.3, 8.628], [7.382, 8.694, 8.739], [0.964, 1.474, 8.33], [3.891, 2.858, 11.343], [7.47, 3.123, 9.615], [-0.069, 3.149, 10.225], [0.394, 6.868, 9.907], [4.167, 4.62, 12.742], [6.75, 6.881, 9.46], [0.452, 9.906, 9.72], [4.408, 0.193, 10.511], [6.677, 10.448, 9.487], [10.783, 1.061, 9.977], [8.28, 4.693, 10.794], [10.222, 5.15, 10.572], [8.854, 1.723, 10.245], [2.25, 10.093, 10.743], [2.099, 3.836, 9.152], [6.562, 1.856, 11.083], [7.958, 8.761, 10.804], [3.013, 8.102, 10.23], [10.158, 8.593, 10.731], [5.86, 5.341, 11.854], [7.427, 6.698, 11.371], [5.052, 2.791, 13.575], [7.916, 0.128, 11.123], [4.947, 1.307, 12.095], [1.57, 1.222, 11.048], [9.627, 10.516, 11.364], [6.248, 10.685, 12.678], [0.753, 5.053, 11.789], [1.852, 3.315, 11.153], [9.461, 6.836, 11.585], [3.2, 5.172, 11.004], [3.125, 10.667, 12.682], [0.996, 8.602, 11.838], [1.926, 6.803, 11.363], [2.991, 6.423, 13.134], [2.337, 3.594, 13.231], [6.71, 7.709, 12.926], [5.79, 4.89, 10.928], [6.184, 9.753, 12.979], [6.223, 7.25, 13.629], [3.131, 6.87, 13.978], [2.561, 10.668, 13.465], [5.1, 5.488, 15.116], [1.674, 4.153, 13.66], [5.489, 2.928, 14.424]], "held_atoms": [0, 1, 2, 3, 4, 5, 6, 7, 8, 9, 10, 11, 12, 13, 14, 15, 16, 17, 18, 19, 20, 21, 22, 23, 24, 25, 26, 27, 28, 29, 30, 31, 32, 33, 34, 35, 36, 37, 38, 39, 40, 41, 42, 43, 44, 45, 46, 47, 48], "kicked_atoms": [101], "direction_of_the_kick": [0, 0, 1], "moves_of_over_0.2_Å_by_the_end_of_the_trial_at_5.808_eV": {"H 98": [0.42, 0.09, 0.26], "H 99": [-0.06, -0.1, 0.17], "Br 101": [-0.15, -0.1, 3.0]}}, "notes_on_the_results": {"doubts": ["At 5.808 eV, Br came clear with no moment, though it has an odd number of electrons when neutral. So it's probably an ion there, and the binding that remains, 2.25 eV (39% of the kick), includes the cost of making it neutral. As an ion, it may leave after a weaker kick."]}, "run_times": ["r²SCAN relaxation in VASP (104 atoms): 839 s on 32 vCPUs (AMD EPYC).", "single point in VASP (r²SCAN), 8 runs (103 to 104 atoms): 180 to 1,581 s each on 32 vCPUs (AMD EPYC, Intel Xeon).", "single points of a free atom or molecule in VASP, in several spin states (r²SCAN) (1 atoms): 54 s on 16 vCPUs (AMD EPYC).", "a leg of a r²SCAN trajectory in VASP, 4 runs (104 atoms): 2,291 to 3,006 s each on 32 vCPUs (Intel Xeon).", "single points in VASP (r²SCAN, r²SCAN+rVV10, PBEsol, RPBE), 2 runs (103 to 104 atoms): 175 to 351 s each on 32 vCPUs (AMD EPYC).", "single points of a free atom or molecule in VASP, in several spin states (r²SCAN, r²SCAN+rVV10, PBEsol, RPBE) (1 atoms): 83 s on 16 vCPUs (AMD EPYC).", "r²SCAN single point in VASP, with Bader's charges by critic2 (104 atoms): 131 s on 32 vCPUs (AMD EPYC).", "single points in VASP (r²SCAN, HSE06), 2 runs (103 to 104 atoms): 784 to 1,125 s each on 32 vCPUs (AMD EPYC).", "single points of a free atom or molecule in VASP, in several spin states (r²SCAN, HSE06) (1 atoms): 62 s on 16 vCPUs (Intel Xeon)."]}